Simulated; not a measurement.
{"formula": "Rb2AmCl5", "space_group": "Pnma", "property": "orbital make-up of the electronic states", "method": {"name": "r²SCAN+rVV10, with Löwdin's projections of the states", "program": "our DFT code", "known_error": "In our tests on 61 crystals, our DFT code and VASP agreed within 0.05 eV on a centre and 1 point on a share nine times in ten, but another choice of orbitals often changes a share by 10 to 60% of itself, and typically moves a centre by 0.1 eV, or by 0.3 for an early metal's d and 0.7 for a metal's p."}, "notes": ["Our DFT code projects the states on free atoms' orbitals, made orthogonal by Löwdin's method, and our own script averages over energy, so counts and shares are approximate.", "A shell's centre is the mean energy of the middle 80% of its filled states, over all its element's atoms, and its marks are the means around their 10% and 90% points. Its count includes its share of the bonds, so a formally empty shell has one too.", "Energies are from the valence-band top, and states are counted down to −12 eV, or −17 for Rb 4p, Am 6d and Cl 3p. A shell may have gaps between its marks, so its centre is a mean and needn't be a level. Weight in a distant band can pull a mark far out, and the centre too.", "In reality the 5f states of Am are much changed by spin–orbit coupling and by correlation, which are left out, so their figures are only a rough guide.", "The shares of the highest filled and the lowest empty state are means over any states that are degenerate with them. Those within 0.3 eV can differ, since a flatter band nearby can outweigh that state.", "The rest of the states lies in shells that aren't named, such as most elements' outer s, or in no orbital, as between the atoms. Most metals' empty p shells aren't projected on, so their neighbours' counts and shares take in part of that weight.", "The d shell of Am is wide enough to take in part of the neighbours' states, so its weight in the filled states can be too high.", "These states are calculated without spin–orbit coupling, which would split Rb 4p.", "The remaining notes are on the crystal's structure and ground state.", "Nearly all the compounds of Am from which the hull is built are copies of like elements' compounds, so a missing competing phase is likelier than usual.", "A partly filled 5f shell has several states in r²SCAN, and a calculation can end in one that is up to 0.1 eV per atom above the lowest, with another gap and another ranking of the magnetic orders. In our tests against measurement, r²SCAN bound trivalent americium too weakly, by about 0.8 eV for each Am atom, and tetravalent by 0.4. So it can make americium divalent where it really isn't.", "The ground state's moments on americium are the spins alone, without the orbital moments that spin–orbit coupling brings. In trivalent americium, the usual kind, the orbital moment cancels the spin, so americium may really have no moment.", "r²SCAN puts the filled 5f levels of americium too high and the empty ones too low, so the real gap may be much wider than r²SCAN's, as it was by 1.5 to 2 eV in our tests of three dioxides.", "With spin–orbit coupling a gap in r²SCAN+rVV10 is usually too narrow, so it needn't be nearer the real one than the gap without.", "r²SCAN+rVV10 can choose the wrong magnetic order, or give one to a crystal that really has none."], "caution": "The crystal's structure or ground state is in some doubt; see the notes after the results.", "structure": {"cell": {"a": 12.929, "b": 8.905, "c": 8.026}, "sites": [["Rb", "8d", 0.1692, 0.008, 0.0628], ["Am", "4c", 0.0033, 0.25, 0.5668], ["Cl", "4c", 0.0082, 0.25, 0.9131], ["Cl", "4c", 0.1815, 0.25, 0.3859], ["Cl", "4c", 0.2991, 0.25, 0.8471], ["Cl", "8d", 0.074, 0.5406, 0.666]], "relaxed_in": "r²SCAN+rVV10", "starting_structure": "a guess, made by putting other elements into another crystal's structure, with its cell estimated from like compounds, by learned potentials and a fit to DFT's volumes"}, "values": {"filled_shells": {"Rb 4p": {"electrons_per_atom": 6.0, "centre_eV": -9.41, "lower_mark_eV": -9.5, "upper_mark_eV": -9.3}, "Am 6d": {"electrons_per_atom": 1.8, "centre_eV": null, "lower_mark_eV": null, "upper_mark_eV": -2.3}, "Am 5f": {"electrons_per_atom": 6.2, "centre_eV": -0.63, "lower_mark_eV": -2.1, "upper_mark_eV": -0.1}, "Cl 3p": {"electrons_per_atom": 5.5, "centre_eV": -2.32, "lower_mark_eV": -3.4, "upper_mark_eV": -1.4}}, "shares_within_0.3_eV_of_the_valence_band_top_percent": {"Am 5f": 87, "Cl 3p": 12, "the rest": 1}, "shares_within_0.3_eV_of_the_conduction_band_bottom_percent": {"Am 5f": 85, "Cl 3p": 12, "Am 6d": 1, "the rest": 1}, "shares_of_the_highest_filled_state_percent": {"Am 5f": 81, "Cl 3p": 17, "the rest": 1}, "shares_of_the_lowest_empty_state_percent": {"Am 5f": 87, "Cl 3p": 11, "Am 6d": 1, "the rest": 2}, "other_spins_edge_below_the_valence_band_top_eV": 1.29, "other_spins_edge_above_the_conduction_band_bottom_eV": 2.58, "top_and_bottom_have_opposite_spins": false}, "ground_state": {"method": "r²SCAN+rVV10", "program": "our DFT code", "energy_above_hull_meV_per_atom": 0, "magnetic_order": "ferromagnetic", "kind_of_order_is_decided_in_this_method": false}, "notes_on_the_results": {"notes": ["Part of Am 6d lies far down, among the s bands, which pull its lower mark down to −14.6 eV, and can pull its centre too, which comes out at −5.74 eV, so neither is given as a value.", "The highest energy at which Rb 4p holds most of the states is −9.30 eV, and the next band begins 5.25 eV above that.", "The remaining notes are on the crystal's structure and ground state.", "The magnetic order is undecided, since the lowest states are too close to rank with confidence.", "The ground state's band edges weren't searched for again with spin–orbit coupling, so its gap with that may be too wide."]}, "run_times": {"this_property": ["Our DFT code, r²SCAN+rVV10 single point with density of states (32 atoms, 48 k-points, 245-point k-mesh for the density of states, spin-polarised): 5.6 min on 16 vCPUs (Intel Xeon)."]}}